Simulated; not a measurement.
{"formula": "In7GaO12", "space_group": "C2/c", "property": "electronic permittivity and Born charges", "method": {"name": "HSE06 perturbation theory, with the ions held, on the structure from r²SCAN", "program": "dft", "known_error": "In our tests of HSE06 on 19 crystals without moments, the electronic permittivity was typically 2% from the measured one, and at worst 35% too low."}, "notes": ["Those differ slightly, which adds to the error of any difference between the runs, and can by itself fail a check.", "The indices and the reflectance, at normal incidence, hold well below the gap and above the vibrations, and the polarisability is by Clausius and Mossotti's relation. A single permittivity is a mean over directions, and the single index and the reflectance follow from the mean electronic permittivity. The principal indices are listed lowest first, and the birefringence is their spread.", "Tensors have x along a and y in the plane of a and b, and a Born tensor is that of the atom at its site's listed position, with a row for each direction of the field. An element's sites are numbered in the structure's order.", "The structure's stability wasn't tested in HSE06.", "The remaining notes are on the crystal's structure and ground state.", "The gap of an oxide of Zn, Cd, In or tetravalent Sn in r²SCAN is often half the real one."], "caution": "Some of these results are doubtful; see the notes after them.", "values": {"electronic_permittivity": 4.03, "refractive_index": 2.01, "principal_refractive_indices": [2.006, 2.006, 2.008], "birefringence": 0.002, "reflectance_below_the_gap": 0.112, "electronic_polarisability_Å3_per_formula_unit": 30.4, "electronic_permittivity_tensor": [[4.02, 0, 0], [0, 4.02, 0], [0, 0, 4.03]], "born_charges_e": [{"site": "In1", "mean": 3.32, "tensor": [[3.0, -0.44, 0.09], [-0.43, 3.32, -0.1], [-0.04, 0.07, 3.63]]}, {"site": "In2", "mean": 3.3, "tensor": [[3.07, 0, -0.2], [0, 3.26, 0], [-0.15, 0, 3.56]]}, {"site": "In3", "mean": 3.25, "tensor": [[3.54, 0, -0.07], [0, 3.21, 0], [-0.19, 0, 3.01]]}, {"site": "In4", "mean": 3.27, "tensor": [[3.2, 0.12, 0.02], [0.17, 3.44, -0.25], [0.07, -0.18, 3.18]]}, {"site": "In5", "mean": 3.28, "tensor": [[3.35, -0.23, 0.09], [-0.14, 3.14, -0.16], [0.12, -0.2, 3.33]]}, {"site": "Ga", "mean": 3.37, "tensor": [[3.69, -0.1, -0.08], [0.06, 3.36, 0.48], [0.03, 0.46, 3.05]]}, {"site": "O1", "mean": -2.2, "tensor": [[-2.08, 0.1, 0.02], [0.09, -2.41, -0.17], [0.06, -0.21, -2.11]]}, {"site": "O2", "mean": -2.19, "tensor": [[-2.12, 0.25, 0.02], [0.21, -2.41, 0], [-0.03, 0, -2.04]]}, {"site": "O3", "mean": -2.2, "tensor": [[-2.15, 0.12, -0.16], [0.18, -2.12, 0.15], [-0.2, 0.17, -2.33]]}, {"site": "O4", "mean": -2.2, "tensor": [[-2.07, 0.07, 0.13], [0.06, -2.06, -0.08], [0.17, -0.06, -2.47]]}, {"site": "O5", "mean": -2.19, "tensor": [[-2.38, -0.13, -0.17], [-0.14, -2.09, -0.1], [-0.16, -0.05, -2.1]]}, {"site": "O6", "mean": -2.19, "tensor": [[-2.41, 0.09, 0.17], [0.17, -2.08, -0.06], [0.14, -0.07, -2.08]]}]}, "structure": {"cell": {"a": 14.171, "b": 10.045, "c": 10.043, "beta": 134.84}, "sites": [["In", "4a", 0, 0, 0], ["In", "4e", 0, 0.2204, 0.25], ["In", "4e", 0, 0.7093, 0.25], ["In", "8f", 0.2148, 0.2512, 0.7178], ["In", "8f", 0.2446, 0.4973, 0.5299], ["Ga", "4b", 0, 0.5, 0], ["O", "8f", 0.0841, 0.3729, 0.4545], ["O", "8f", 0.098, 0.1341, 0.7419], ["O", "8f", 0.1269, 0.3665, 0.0392], ["O", "8f", 0.1336, 0.4155, 0.7617], ["O", "8f", 0.1346, 0.1396, 0.2293], ["O", "8f", 0.1398, 0.0983, 0.5065]], "relaxed_in": "r²SCAN", "starting_structure": "an ordered model of a disordered alloy, made by putting other elements into a structure from the Materials Project or the Crystallography Open Database and relaxing it with the learned potential PET-OMat"}, "ground_state": {"method": "r²SCAN", "program": "dft", "energy_above_hull_meV_per_atom": 19, "magnetic_order": "none"}, "notes_on_the_results": {"notes": ["The field's k-mesh was a little too coarse. So HSE06's response is corrected by two thirds of the change that r²SCAN shows from that mesh to a converged one, since HSE06's electronic permittivity changed by about that share in our tests. Uncorrected, the mean electronic permittivity is 3.97."]}, "run_times": {"this_property": ["HSE06 single point (40 atoms, 2×2×2 k-mesh): 27 s on 16 vCPUs (AMD EPYC).", "HSE06 DFPT permittivity and Born charges with their ground state (40 atoms, 2×2×2 k-mesh): 15 min on 32 vCPUs (AMD EPYC).", "r²SCAN DFPT permittivity and Born charges with their ground state (40 atoms, 2×2×2 k-mesh): 3.4 min on 16 vCPUs (AMD EPYC).", "r²SCAN DFPT permittivity and Born charges with their ground state (40 atoms, 3×3×3 k-mesh, 3×3×3 k-mesh for the density and further k-points of its own for the field's response): 5.6 min on 16 vCPUs (AMD EPYC).", "Together these used 10 vCPU-hours."]}}